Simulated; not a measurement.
{"formula": "LaAgSbF", "space_group": "P4/nmm", "property": "effective masses", "method": {"name": "r²SCAN without spin–orbit coupling or phonons, as the bare bands' conductivity masses, averaged over each edge's carriers at 300 K", "program": "The DFT code and BoltzTraP2 26.3.1", "known_error": "Our tests don't cover masses that fail their checks, or that are from a gap under 0.1 eV."}, "notes": ["Carrier masses, by BoltzTraP2 on the DFT code's bands in r²SCAN without spin–orbit coupling, whose gap is 0.10 eV. They are averaged over the carriers in all of a band edge's valleys at 300 K, with one relaxation time. The figures in these notes are only a guide, and aren't given as values.", "The remaining notes are on the crystal's structure and ground state.", "r²SCAN puts Cu's and Ag's filled d levels too high, so such a compound's gap is typically 0.6 to 1.1 eV too narrow, and can close."], "caution": "Some of these results are doubtful; see the notes after them.", "structure": {"origin_choice": 2, "cell": {"a": 4.298, "c": 9.291}, "sites": [["La", "2c", 0.25, 0.25, 0.3374], ["Ag", "2a", 0.75, 0.25, 0], ["Sb", "2c", 0.25, 0.25, 0.797], ["F", "2b", 0.75, 0.25, 0.5]], "relaxed_in": "r²SCAN", "starting_structure": "a calculated one from the Alexandria database"}, "values": {"electron_mass_mₑ": null, "hole_mass_mₑ": null}, "ground_state": {"method": "r²SCAN", "program": "dft", "energy_above_hull_meV_per_atom": 54, "magnetic_order": "none"}, "notes_on_the_results": {"notes": ["Electrons, whose edge lies at Z: 0.073 mₑ in the ab plane and 2.10 along c, with a harmonic mean of 0.11. Their density-of-states mass, with all bands and valleys, is 0.18 mₑ. At the edge's own wavevector, the next band lies 0.60 eV higher. Among the states within 0.1 eV of the edge, that vertical distance falls to about 0.43 eV.", "Holes, whose edge lies at Γ: 0.20 mₑ in the ab plane and 3.21 along c, with a harmonic mean of 0.29. Their density-of-states mass, with all bands and valleys, is 0.80 mₑ. Two bands meet at the edge, to within 5 meV.", "With a gap under 0.1 eV the masses are unsure, since a slight error in the levels could close it, or change a light mass greatly."]}, "run_times": {"this_property": ["r²SCAN single point with band energies, 4 runs (8 atoms, 294 k-points): from 12 s (bands at 1 k-point) to 18 s (bands at 107 k-points) on 4 vCPUs (AMD EPYC), summing to 58 s.", "r²SCAN single point with band energies, 3 runs (8 atoms, 294 k-points): from 10 s to 13 s (both of those: bands at 320 k-points) on 16 vCPUs (AMD EPYC), summing to 34 s.", "BoltzTraP2, band interpolation and Boltzmann transport (8 atoms, 4 bands, 419 irreducible k-points): 17 s on 4 vCPUs (AMD EPYC).", "Together these used 14 vCPU-minutes."]}}